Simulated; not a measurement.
{"formula": "Bi2MgVO6", "space_group": "P2_1/c", "property": "a calculation that gave no result", "of": {"calculation": "magnetocrystalline anisotropy", "settings": {"functional": "r2SCAN", "self-consistent": false}}, "method": {"name": "magnetocrystalline anisotropy, for the crystal as relaxed in r²SCAN+U (U = 1 eV on V)", "program": "dft"}, "notes": ["The remaining notes are on the crystal's structure and ground state.", "r²SCAN+U can choose the wrong magnetic order, or give one to a crystal that really has none.", "A U can give moments to a compound with one d electron that really has none, as it does the metal SrVO₃, and VO₂, whose ions really pair."], "structure": {"cell": {"a": 5.38, "b": 5.692, "c": 9.525, "beta": 124}, "sites": [["Bi", "4e", 0.225, 0.061, 0.7284], ["Mg", "2a", 0, 0, 0], ["V", "2d", 0.5, 0, 0.5], ["O", "4e", 0.1677, 0.0341, 0.2545], ["O", "4e", 0.2087, 0.6832, 0.0245], ["O", "4e", 0.3611, 0.2309, 0.0457]], "relaxed_in": "r²SCAN+U (U = 1 eV on V)", "starting_structure": "a calculated one from the Alexandria database"}, "ground_state": {"method": "r²SCAN+U", "program": "dft", "energy_above_hull_meV_per_atom": 54, "magnetic_order": "ferromagnetic"}, "notes_on_the_results": {"notes": ["The anisotropy is not settled, since second variation couldn't be solved, and self-consistent runs alone aren't made for an order of so low a symmetry. The finest k-mesh has 75 points, with a smearing of 0.05 eV."]}, "run_times": {"this_calculation": ["r²SCAN single point with force-theorem magnetic anisotropy, stopped by an error (20 atoms, 40 k-points, spin-polarised): 36 s on 16 vCPUs (AMD EPYC).", "r²SCAN single point (20 atoms, 40 k-points, spin-polarised): 39 s on 4 vCPUs (AMD EPYC).", "r²SCAN single point (20 atoms, 75 k-points, spin-polarised): 15 s on 16 vCPUs (AMD EPYC).", "pymatgen, Ewald sums of magnetic dipoles: 1 s on 4 vCPUs (Intel Xeon).", "Together these used 16 vCPU-minutes."]}}